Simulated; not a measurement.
{"formula": "LaVSb3", "space_group": "Pbcm", "property": "magnetic ground state among collinear orders", "method": {"name": "r²SCAN+rVV10", "program": "dft", "known_error": "On metals of V to Ni other than oxides and halides in our tests, it told rightly whether a magnet has a net moment or is an antiferromagnet in 82 of 96, made strong magnets' net moments 14% too large on average, and gave moments to 13 of 22 that have no magnetic order. Its competing phases and elements may have used any of our builds. Put on one zero, their energies agreed within 0.13 meV per atom in nine of ten, but about one magnetic run in fifty ended in another state."}, "notes": ["The moments are spins alone, and a site's is that within a sphere whose radius is about 0.4 of its atom's shortest bond.", "The values with spin–orbit coupling rest on a further run, with no atom moved and the spins started along c. All the others leave it out.", "Plain r²SCAN's moments in the antiferromagnetic metals that we tested were about right where the measured ones are large, but 1 to 2 μB too high where those are about 2 μB or less. Plain r²SCAN also gives moments, small or large, to many metals that have no magnetic order."], "caution": "Some of these results are doubtful; see the notes after them.", "structure": {"cell": {"a": 13.408, "b": 6.302, "c": 6.123}, "sites": [["La", "4d", 0.1911, 0.0017, 0.25], ["V", "4c", 0.5957, 0.25, 0], ["Sb", "4c", 0.9987, 0.25, 0], ["Sb", "4d", 0.2845, 0.4874, 0.25], ["Sb", "4d", 0.4374, 0.1066, 0.25]], "relaxed_in": "r²SCAN+rVV10", "starting_structure": "a calculated one from the Materials Project"}, "values": {"magnetic_order": "antiferromagnetic", "kind_of_order_is_decided_in_this_method": true, "net_moment_μB_per_formula_unit": 0.0, "site_moments_μB": {"V": [2.05, -2.05]}, "with_spin_orbit": {"sizes_of_spin_moments_μB": {"V": 2.05}}, "without_it_on_the_same_k_points": {"sizes_of_spin_moments_μB": {"V": 2.04}}, "list_of_orders": [{"order": "spins opposed in all of the V–V pairs at 3.11 Å, none at 3.95 Å and all at 11.40 Å", "energy_meV_per_magnetic_atom": -40}, {"order": "the ground state's order (spins opposed in all of the V–V pairs at 3.11 Å, none at 3.95 Å and none at 11.40 Å)", "energy_meV_per_magnetic_atom": -40}, {"order": "spins opposed in all of the V–V pairs at 3.11 Å, all at 3.95 Å and all at 11.40 Å", "energy_meV_per_magnetic_atom": -31}, {"order": "spins opposed in all of the V–V pairs at 3.11 Å, half at 3.95 Å and half at 11.40 Å", "energy_meV_per_magnetic_atom": -31}, {"order": "parallel spins", "energy_meV_per_magnetic_atom": 0}]}, "ground_state": {"method": "r²SCAN+rVV10", "program": "dft", "energy_above_hull_meV_per_atom": 0}, "notes_on_the_results": {"notes": ["By their coarse meshes of k-points, the list's energies can be several meV off.", "Spins are opposed in all of the V–V pairs at 3.06 Å and in none at 4.06 Å. The spins form alternating (001) layers, 3.1 Å apart.", "This is the lowest state found from 17 collinear starts. The list's distances and energies, per V, are from rougher runs with fewer k-points, on the structure relaxed from parallel spins. With the two compared states relaxed and with the full k-points, this state lies 72 meV per V below parallel spins. The order that is lowest in the list has no final run to set against this one, so the pattern of the opposed spins is in doubt. The list leaves out further states, from −31 up."]}}